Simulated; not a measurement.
{"formula": "NiNp3O10", "space_group": "P-1", "property": "magnetic ordering temperature, exchange couplings and magnons", "method": {"name": "r²SCAN+U (U = 2.4 eV on Ni and 1 eV on Np) fit to collinear orders' energies, with a classical Monte Carlo", "program": "The DFT code and UppASD 6.0.2", "known_error": "On oxides and fluorides with a U it was mostly too low, and came within a quarter of the measured ordering temperature for 7 of 9 in our first test but only 1 of 11 in a second, where it gave 0.1 to 2 times the measured one, and it was far too high for a ferromagnetic iodide."}, "notes": ["The couplings are from the energies of collinear orders, with the relaxed crystal held. 25 runs were made, in cells of up to 28 atoms. The k-meshes have 24 to 60 points.", "The Curie–Weiss temperature is much rougher than an ordering temperature, and can have the wrong sign where couplings compete.", "With a U the couplings and magnons may still be too strong. Classical spins order too low, which can hide that in the temperature.", "An element's sites are numbered as they come in the structure.", "The remaining notes are on the crystal's structure and ground state.", "The ground state's moments on neptunium are the spins alone, without the orbital moments that spin–orbit coupling brings. The real moments on neptunium, and their order, may be quite different, or they may vanish.", "In our tests on oxides, the gap in r²SCAN with a U missed measured ones by 0.5 eV on average, and was about as often too wide as too narrow.", "With spin–orbit coupling a gap in r²SCAN+U is usually too narrow, so it needn't be nearer the real one than the gap without.", "r²SCAN+U can choose the wrong magnetic order, or give one to a crystal that really has none."], "caution": "Some of these results are doubtful; see the notes after them.", "values": {"neel_temperature_K": null}, "structure": {"cell": {"a": 5.477, "b": 5.518, "c": 7.52, "alpha": 71.12, "beta": 70.31, "gamma": 73.02}, "sites": [["Ni", "1a", 0, 0, 0], ["Np", "1b", 0, 0, 0.5], ["Np", "2i", 0.4758, 0.5468, 0.2281], ["O", "2i", 0.0804, 0.9215, 0.255], ["O", "2i", 0.2301, 0.3355, 0.3469], ["O", "2i", 0.2854, 0.243, 0.8748], ["O", "2i", 0.3088, 0.6945, 0.9617], ["O", "2i", 0.3211, 0.7174, 0.5283]], "relaxed_in": "r²SCAN+U (U = 2.4 eV on Ni and 1 eV on Np)", "starting_structure": "a guess, made by putting other elements into another crystal's structure, and relaxing or resizing it with learned potentials"}, "ground_state": {"method": "r²SCAN+U", "program": "dft", "energy_above_hull_meV_per_atom": 0, "magnetic_order": "antiferromagnetic"}, "notes_on_the_results": {"notes": ["Because of the f moments of Np, none of the figures below is given as a value.", "They are fitted to E = −Σ J e·e over pairs of unit vectors, so a positive J favours parallel spins. There are 16 couplings, out to 5.5 Å, which take in those of longer bonds. Of the couplings, 7 are too small to tell from none, and taken as none. The fit has no separate term for one bond within that reach, at 5.49 Å, so its coupling is either missing or taken in by others. The fit misses the energies by 0.30 meV per spin, where those energies span 27 meV per spin. So large a misfit could hide weak couplings that matter, so the results are rough. The spins are Ni 2.0, Np1 1.0 and Np2 1.0 μB, by the orders' net moments. Spin–orbit coupling is left out, and the functional describes the f moments of Np badly, so what follows may be far from the truth.", "The chief couplings in meV, each with the first atom's number of such neighbours and how their spins lie: Ni–Np2 +1.0 (2 at 3.52 Å, opposed), +6.8 (2 at 3.91 Å, parallel), +8.6 (2 at 3.94 Å, parallel); Np2–Np2 −2.0 (1 at 3.54 Å, opposed), −1.0 (2 at 5.48 Å, opposed); Ni–Np1 +9.3 (2 at 3.76 Å, parallel); Np1–Np2 −2.1 (2 at 4.05 Å, parallel), −1.7 (2 at 4.13 Å, opposed); Ni–Ni +2.5 (2 at 5.48 Å, opposed).", "All of one atom's couplings add up to: Ni +42.4, Np1 +17.8, Np2 +17.9 meV. In such a sum each counts as positive where it favours this order. In the model, parallel spins lie 1.4 meV per spin above this order, with the structure held.", "In the model this order is stable against every small turn, so no spiral, canting or other order lies lower.", "In a classical Monte Carlo (UppASD) it orders at 41 K, against 113 K in mean field. In one direction the order has next to no stiffness, so the Monte Carlo's figure depends much on the shape of the sample that was simulated, and isn't given as a value. The Curie–Weiss temperature is +112 K for these classical spins.", "Magnons, by UppASD's linear spin-wave theory without anisotropy: their band is 82 meV wide, and long waves travel at 2.3 km/s in the fastest direction and 0.13 in the slowest.", "With the same couplings, quantum spins that all had one S would have mean-field and Curie–Weiss temperatures (S + 1)/S times as large as these classical ones. But the model's moments differ in size, and if the real spins do too, no such factor holds."]}, "run_times": {"this_property": ["r²SCAN+U single point, 25 runs (spin-polarised): from 29 s (14 atoms, 60 k-points) to 2.6 min (28 atoms, 36 k-points) on 16 vCPUs (Intel Xeon), summing to 30 min.", "UppASD, classical Heisenberg Monte Carlo temperature scan with the model's ground state and spin waves (8 spins and 32 couplings per cell, supercells of some thousands of spins): 22 s on 16 vCPUs (AMD EPYC).", "Together these used 8.1 vCPU-hours."]}}